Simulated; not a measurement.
{"formula": "V6WGe", "space_group": "Pm-3", "property": "orbital make-up of the electronic states", "method": {"name": "r²SCAN, with Löwdin's projections of the states", "program": "our DFT code", "known_error": "In our tests on 61 crystals, our DFT code and VASP agreed within 0.05 eV on a centre and 1 point on a share nine times in ten, but another choice of orbitals often changes a share by 10 to 60% of itself, and typically moves a centre by 0.1 eV, or by 0.3 for an early metal's d and 0.7 for a metal's p."}, "notes": ["Our DFT code projects the states on free atoms' orbitals, made orthogonal by Löwdin's method, and our own script averages over energy, so counts and shares are approximate.", "A shell's centre is the mean energy of the middle 80% of its filled states, over all its element's atoms, and its marks are the means around their 10% and 90% points. Its count includes its share of the bonds, so a formally empty shell has one too.", "Energies are from the Fermi level, and states are counted down to −17 eV. A shell may have gaps between its marks, so its centre is a mean and needn't be a level. Weight in a distant band can pull a mark far out, and the centre too.", "Densities of states are of both spins, and are converged to about 5%, except beside narrow peaks and in dips. Those at the Fermi level are averaged over about 0.1 eV, so beside a steep edge they take in its tail.", "The rest of the states lies in shells that aren't named, such as most elements' outer s, or in no orbital, as between the atoms. Most metals' empty p shells aren't projected on, so their neighbours' counts and shares take in part of that weight.", "These states are calculated without spin–orbit coupling, which would split W 5d."], "structure": {"cell": {"a": 4.787}, "sites": [["V", "6f", 0.2468, 0, 0.5], ["W", "1a", 0, 0, 0], ["Ge", "1b", 0.5, 0.5, 0.5]], "relaxed_in": "r²SCAN", "starting_structure": "a calculated one from the Alexandria database"}, "values": {"filled_shells": {"V 3d": {"electrons_per_atom": 4.0, "centre_eV": -1.62, "lower_mark_eV": -3.6, "upper_mark_eV": -0.4}, "W 5d": {"electrons_per_atom": 5.1, "centre_eV": -2.44, "lower_mark_eV": -3.8, "upper_mark_eV": -0.8}, "Ge 4s": {"electrons_per_atom": 1.4, "centre_eV": -9.67, "lower_mark_eV": -10.2, "upper_mark_eV": -6.3}, "Ge 4p": {"electrons_per_atom": 3.2, "centre_eV": -3.71, "lower_mark_eV": -5.4, "upper_mark_eV": -1.8}}, "states_at_the_fermi_level_per_eV_per_atom": 0.7, "mean_states_per_eV_per_atom_in_ranges_from_the_fermi_level": {"−1.5 to 0 eV": 1.28, "−0.3 to 0 eV": 0.8, "0 to 0.3 eV": 0.78, "0 to 1.5 eV": 0.8}, "shares_at_the_fermi_level_percent": {"V 3d": 80, "W 5d": 9, "Ge 4p": 1, "the rest": 10}, "states_at_the_fermi_level_per_eV_per_atom_of_its_element": {"V 3d": 0.75, "W 5d": 0.5, "Ge 4s": 0.009, "Ge 4p": 0.043}}, "ground_state": {"method": "r²SCAN", "program": "our DFT code", "energy_above_hull_meV_per_atom": 37, "magnetic_order": "none"}, "notes_on_the_results": {"notes": ["Within 1.5 eV of the Fermi level the density of states, per eV and atom and averaged over about 0.1 eV, is highest (1.76) at −0.60 eV. It stays above half of that from −1.83 to −0.28 eV, which reaches beyond those 1.5 eV. Within 1.5 eV of the Fermi level it is lowest (0.63) at +0.95 eV."]}, "run_times": {"this_property": ["Our DFT code, r²SCAN single point with density of states (8 atoms, 8×8×8 k-mesh, 14×14×14 k-mesh for the density of states): 23 s on 4 vCPUs (AMD EPYC)."]}}